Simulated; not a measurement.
{"formula": "CsSb2F7", "space_group": "C2/c", "property": "large polarons", "method": {"name": "r²SCAN, by Fröhlich's model and Feynman's solution of it, from the band masses, the Born charges and the vibrations at Γ", "program": "dft", "known_error": "In our tests on six simple semiconductors and halides, the electrons' coupling lay within 20% of the value that follows from measurements in five (listed by Devreese, arXiv:cond-mat/0004497) and was half of it in CuCl (whose measured phonon we took from memory), and holes, edges of d or f bands and compounds of Pb, Bi or Po weren't tested."}, "notes": ["Spin–orbit coupling is left out. Where an edge is made of the levels of Sb, other than s levels, it can change that carrier's mass severalfold, and the other values change with the mass.", "Masses are in electron masses, at the polar phonons' energy from each band edge, and α is the Fröhlich coupling. The model leaves out short-range forces, which can trap a carrier whatever its α.", "Here k is in the reciprocal vectors of the cell that is given.", "The remaining notes are on the crystal's structure and ground state.", "The gap of a halide in r²SCAN is typically 25 to 35% too narrow, by our tests."], "caution": "Some of these results are doubtful; see the notes after them.", "structure": {"cell": {"a": 19.306, "b": 6.877, "c": 5.516, "beta": 90.44}, "sites": [["Cs", "4c", 0.25, 0.25, 0], ["Sb", "8f", 0.0814, 0.2324, 0.5332], ["F", "4e", 0, 0.9203, 0.25], ["F", "8f", 0.0814, 0.3799, 0.8369], ["F", "8f", 0.1316, 0.0198, 0.6961], ["F", "8f", 0.1777, 0.3317, 0.4955]], "relaxed_in": "r²SCAN", "starting_structure": "a measured one from the Crystallography Open Database"}, "values": {"electron_frohlich_coupling": 7.69, "electron_polaron_binding_meV": null, "electron_polaron_mass_m_e": null, "hole_frohlich_coupling": 10.0, "hole_polaron_binding_meV": null, "hole_polaron_mass_m_e": null, "mean_longitudinal_polar_phonon_meV": 32}, "ground_state": {"method": "r²SCAN", "program": "dft", "energy_above_hull_meV_per_atom": 0, "magnetic_order": "none"}, "notes_on_the_results": {"notes": ["ε∞ is 2.52 and ε₀ is 8.10, and 1/ε∞ − 1/ε₀, as a mean over directions, is 0.268. The longitudinal polar modes that screen most lie between 10 and 69 meV. One mean stands for them only roughly.", "Electrons, at Γ: the conductivity mass is 1.5, and α uses ⟨√m⟩² = 1.6. Summed over the polar modes, α is 7.69, and with a mean phonon of 32 meV the length √(ħ/2mω) is 8.5 Å. The polaron is bound by 295 meV, and its mass is 57. By direction and band, the masses run from about 1.1 to 3.7 or more, so one mass stands for them only roughly. The polaron's binding and mass count as no value, since so strongly coupled a carrier may well trap itself and hop, which a large polaron's model doesn't describe.", "Holes, at the zone-boundary point k = (1, 0, 0): the conductivity mass is 2.7, and α uses ⟨√m⟩² = 2.8. Summed over the polar modes, α is 10.03, and with a mean phonon of 32 meV the length √(ħ/2mω) is 6.5 Å. The polaron is bound by 436 meV, and its mass is 350. The polaron's binding and mass count as no value, since so strongly coupled a carrier may well trap itself and hop, which a large polaron's model doesn't describe."]}, "run_times": {"this_property": ["r²SCAN DFPT Γ-point phonons, permittivity and Born charges with their ground state (20 atoms, 24 k-points, further k-points of its own for the field's response): 48 s on 16 vCPUs (AMD EPYC).", "r²SCAN single point with band energies, 2 runs (20 atoms, 24 k-points, bands at 105 k-points): 12 to 15 s each on 16 vCPUs (AMD EPYC).", "Together these used 20 vCPU-minutes."]}}